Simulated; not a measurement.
{"formula": "CuPuBr5", "space_group": "C2/c", "property": "electric field gradients and quadrupole couplings", "method": {"name": "r²SCAN+U+rVV10 (U = 3 eV on Cu)", "program": "dft", "known_error": "In our tests on 74 crystals, none a known magnet or with a U, 83 quadrupole couplings lay typically 10% from the measured ones, but small ones can be far off, and in four salts with nearly degenerate d orbitals Fe's Mössbauer splittings were mostly 1.6 to 3 times too large."}, "notes": ["The gradients are for atoms at rest. Vzz is the tensor's principal value of largest size. A coupling is the size of eQVzz/h, for the isotope's tabulated quadrupole moment Q (Stone, IAEA, INDC(NDS)-0833, 2021). A site's number counts its element's sites in the structure's order.", "Spin–orbit coupling is left out, which can move the gradients at and beside Pu. In our tests it moved some heavy elements' by next to nothing, and Bi's in Bi₂Se₃ by over half.", "The gradients are those of the magnetic state, whose order, uneven filling of the orbitals or slight distortion can give a site a gradient or an asymmetry that the structure's symmetry forbids. Where it makes a site's atoms differ, the largest is given. An NQR line leaves out the hyperfine field of that order, which would split it.", "The remaining notes are on the crystal's structure and ground state.", "A partly filled 5f shell has several states in r²SCAN, and a calculation can end in one that is up to 0.1 eV per atom above the lowest, with another gap and another ranking of the magnetic orders.", "r²SCAN puts the filled 5f levels of plutonium too high and the empty ones too low, so the real gap may be much wider than r²SCAN's, as it was by 1.5 to 2 eV in our tests of three dioxides.", "r²SCAN+U+rVV10 can choose the wrong magnetic order, or give one to a crystal that really has none."], "caution": "The crystal's structure or ground state is in some doubt; see the notes after the results.", "structure": {"cell": {"a": 10.699, "b": 9.32, "c": 10.413, "beta": 117.55}, "sites": [["Cu", "4e", 0, 0.1434, 0.25], ["Pu", "4c", 0.25, 0.25, 0], ["Br", "4e", 0, 0.6745, 0.25], ["Br", "8f", 0.1147, 0.3154, 0.1599], ["Br", "8f", 0.1649, 0.0314, 0.4715]], "relaxed_in": "r²SCAN+U+rVV10 (U = 3 eV on Cu)", "starting_structure": "a calculated one from the Alexandria database"}, "values": {"sites": {"Cu": {"Vzz_1e21_V_per_m2": -1.84, "asymmetry": 0.29, "Vzz_axis": "at 26° to its shortest bond (to Br)", "isotope": "63Cu", "quadrupole_coupling_size_MHz": 9.81, "highest_NQR_line_MHz": 4.97}, "Pu": {"Vzz_1e21_V_per_m2": null}, "Br1": {"Vzz_1e21_V_per_m2": 17.1, "asymmetry": 0.33, "isotope": "79Br", "quadrupole_coupling_size_MHz": 128, "highest_NQR_line_MHz": 65.0}, "Br2": {"Vzz_1e21_V_per_m2": 15.9, "asymmetry": 0.54, "isotope": "79Br", "quadrupole_coupling_size_MHz": 118, "highest_NQR_line_MHz": 62.0}, "Br3": {"Vzz_1e21_V_per_m2": 15.5, "asymmetry": 0.78, "isotope": "79Br", "quadrupole_coupling_size_MHz": 115, "highest_NQR_line_MHz": 63.2}}}, "ground_state": {"method": "r²SCAN+U+rVV10", "program": "dft", "energy_above_hull_meV_per_atom": 73, "magnetic_order": "ferromagnetic"}, "notes_on_the_results": {"notes": ["In 10²¹ V/m², Vzz comes out as +20.6 (asymmetry 0.32) at Pu. That isn't given as a value, since the f shell may be partly filled, and this calculation can't be relied on for which of its orbitals are filled.", "By Löwdin's projections, Cu's d orbitals hold 9.84 electrons, and dxy + dx²−y² − (dxz + dyz)/2 − dz² is 0.00, with z along the axis of Vzz. These counts move charge from anions to cations, so they compare only between sites with like neighbours, and to about 0.03 electron. A positive imbalance makes Vzz more positive, but uneven p orbitals, which aren't counted, often outweigh it.", "The remaining notes are on the crystal's structure and ground state.", "The ground state's moments on plutonium are the spins alone, without the orbital moments that spin–orbit coupling brings. The real moments on plutonium, and their order, may be quite different, or they may vanish."]}, "run_times": {"this_property": ["r²SCAN+U+rVV10 single point with electric field gradients (14 atoms, 96 k-points, spin-polarised): 99 s on 16 vCPUs (Intel Xeon).", "r²SCAN+U+rVV10 single point (14 atoms, 96 k-points, spin-polarised): 2.6 min on 16 vCPUs (Intel Xeon).", "Together these used 69 vCPU-minutes."]}}